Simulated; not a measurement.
{"material": "Ni₂Si on diamond(111)", "family": "contacts to diamond", "design": {"semiconductor": "diamond", "face": "(111)", "contact": "Ni2Si", "termination": null}, "name": "Ni₂Si on diamond(111)", "semiconductor": "diamond", "semiconductor_face": "(111)", "contact": "Ni2Si", "contact_structure": "Co₂Si type", "contact_space_group": "Pnma", "spin": "none, so any magnetic order is left out", "terminating_element": null, "segregated_element": null, "method": "Periodic cells of alternating semiconductor and contact, each with two interfaces and its own orientation of the contact, which takes the strain. The learned potential PET-MAD chose each cell's endings and arrangement. Our DFT code then relaxed all but the semiconductor's middle in r²SCAN (PAW, 480 eV). A barrier joins r²SCAN's Fermi level to the bulk's HSE06 band edges through the electrostatic potential in that middle, with spin–orbit coupling in the valence edge. It and the interface energy are means of the cell's two interfaces. The interface energy is against the bulk semiconductor and the strained contact, whose strain energy is the learned potential's, at the chemical potentials given, which are in the middle of any range that is left free, and against the pure element for any added atoms. That with no reservoir has each cell at the potentials that favour it least, of those that the two crystals allow. A relaxation has settled once its forces are under 0.12 eV/Å and the next step promises under 0.03 eV, or once they are under 0.35 eV/Å and two steps have gained under 0.03 eV.", "check_against_measurements": {"summary": "This method failed its comparison with measurements on such contacts. Against published hole barriers of 38 contacts on bare or terminated diamond, it was 0.62 eV off (root mean square), and 0.31 eV too high on average. The difference between two contacts or terminations was 0.66 eV off, which ties with the 0.67 eV of predicting none. Compounds and interface energies are unchecked. That comparison came before terminated faces were made to keep their order, and a rerun of most of those cases was no better. The calculated gap is 5.30 eV, against a measured 5.47 (as quoted by Baumann and Nemanich, Journal of Applied Physics 83, 2072, 1998). So these values are this method's, and aren't known to be a real contact's.", "properties": {}}, "notes": ["every interface is clean and at 0 K; the search lets the outer 3 to 4 Å of each crystal mix, which for a reactive metal can take up most or all of the contact, as that may be only 11 Å thick", "the search is short and can miss the lowest arrangement, and the barriers have no image lowering or band bending", "the k-mesh is shifted to leave out the zone's centre, so states at a band's very edge aren't sampled; a negative barrier means that the Fermi level lies in the band, and its size is rough", "VASP supplied the band edges' small steps from the k-mesh to the true extrema, and the spin–orbit shift"], "caution": "Some of these results are doubtful; see the notes after them.", "electron_barrier_eV": 4.45, "hole_barrier_eV": 0.84, "hse06_band_gap_eV": 5.3, "interface_energy_J_per_m2": 3.46, "interface_energy_with_no_reservoir_J_per_m2": 3.74, "values_are": "means over the cells", "cells_without_a_result": 0, "barrier_standard_error_eV": 0.22, "barrier_standard_error_is": "from these cells' scatter", "chemical_potentials_against_the_elements_eV": {"C": 0.0, "Ni": -0.4, "Si": -0.79}, "cells": [{"contact_face": "(001)", "contact_strains_percent": [6.3, -5.7], "area_angstrom2": 54.9, "formula": "C200Ni55Si29", "electron_barrier_eV": 4.68, "hole_barrier_eV": 0.62, "interface_energy_J_per_m2": 3.64, "rough_electron_barriers_at_the_semiconductors_upper_and_lower_faces_from_the_field_in_its_middle_eV": [4.62, 4.73], "k_mesh": [6, 4, 1], "largest_force_eV_per_angstrom": 0.289, "relaxation_settled": true, "thickest_mixed_layer_angstrom": 0.0, "contact_atoms": 84, "contact_atoms_over_3.6_angstrom_from_the_semiconductors": 64, "structure_from_the_learned_potential": {"lattice_angstrom": [[-5.035, 0.0, 0.0], [-1.259, -10.902, 0.0], [-0.474, -2.445, 37.767]], "species": ["Ni", "Ni", "Ni", "Ni", "Ni", "Ni", "Ni", "Ni", "Ni", "Si", "Ni", "Si", "Ni", "Si", "Si", "Si", "C", "C", "C", "C", "C", "C", "C", "C", "C", "C", "C", "C", "C", "C", "C", "C", "C", "C", "C", "C", "C", "C", "C", "C", "C", "C", "C", "C", "C", "C", "C", "C", "C", "C", "C", "C", "C", "C", "C", "C", "C", "C", "C", "C", "C", "C", "C", "C", "C", "C", "C", "C", "C", "C", "C", "C", "C", "C", "C", "C", "C", "C", "C", "C", "C", "C", "C", "C", "C", "C", "C", "C", "C", "C", "C", "C", "C", "C", "C", "C", "C", "C", "C", "C", "C", "C", "C", "C", "C", "C", "C", "C", "C", "C", "C", "C", "C", "C", "C", "C", "C", "C", "C", "C", "C", "C", "C", "C", "C", "C", "C", "C", "C", "C", "C", "C", "C", "C", "C", "C", "C", "C", "C", "C", "C", "C", "C", "C", "C", "C", "C", "C", "C", "C", "C", "C", "C", "C", "C", "C", "C", "C", "C", "C", "C", "C", "C", "C", "C", "C", "C", "C", "C", "C", "C", "C", "C", "C", "C", "C", "C", "C", "C", "C", "C", "C", "C", "C", "C", "C", "C", "C", "C", "C", "C", "C", "C", "C", "C", "C", "C", "C", "C", "C", "C", "C", "C", "C", "C", "C", "C", "C", "C", "C", "C", "C", "C", "C", "C", "C", "Si", "Si", "Si", "Ni", "Ni", "Ni", "Ni", "Ni", "Ni", "Ni", "Ni", "Si", "Si", "Si", "Ni", "Ni", "Ni", "Ni", "Ni", "Ni", "Si", "Si", "Si", "Ni", "Ni", "Ni", "Ni", "Ni", "Ni", "Si", "Si", "Si", "Ni", "Ni", "Ni", "Ni", "Ni", "Ni", "Si", "Si", "Si", "Ni", "Ni", "Ni", "Ni", "Ni", "Ni", "Si", "Si", "Si", "Ni", "Ni", "Ni", "Ni", "Ni", "Ni", "Si", "Si", "Si", "Ni", "Ni", "Ni", "Ni", "Ni", "Ni", "Si", "Si", "Si"], "cartesian_positions_angstrom": [[-1.904, -9.272, -12.597], [-0.995, -1.98, -12.515], [-1.414, -5.542, -12.495], [-3.998, -5.211, -12.167], [-3.453, -2.257, -12.083], [-4.402, -9.18, -12.028], [-1.167, -7.981, -10.578], [-1.232, -3.652, -10.555], [-2.616, -10.182, -10.499], [-3.726, -3.709, -10.409], [-4.971, -1.402, -10.459], [-3.491, -7.924, -10.412], [-2.545, -5.833, -10.441], [-2.237, -1.407, -10.397], [-5.344, -10.204, -10.32], [-5.275, -5.858, -10.378], [-1.255, -3.636, -8.499], [-1.247, -7.994, -8.488], [-3.78, -3.633, -8.484], [-2.529, -10.18, -8.48], [-2.505, -1.455, -8.474], [-5.025, -1.443, -8.476], [-3.763, -7.994, -8.483], [-5.042, -10.172, -8.445], [-2.53, -5.819, -8.466], [-5.039, -5.816, -8.461], [-5.036, -2.902, -8.008], [-2.512, -2.913, -7.999], [-3.774, -9.447, -7.988], [-1.27, -9.447, -7.983], [-3.779, -5.087, -7.981], [-2.51, -7.267, -7.986], [-3.769, -0.73, -7.976], [-1.25, -0.725, -7.979], [-5.024, -7.275, -7.983], [-1.268, -5.09, -7.986], [-5.027, -2.908, -6.429], [-3.778, -5.082, -6.422], [-2.51, -2.91, -6.43], [-3.771, -9.443, -6.418], [-3.764, -0.723, -6.418], [-1.254, -9.442, -6.416], [-1.248, -0.728, -6.416], [-2.513, -7.271, -6.42], [-5.029, -7.27, -6.416], [-1.261, -5.087, -6.418], [-1.251, -2.185, -5.917], [-3.768, -2.176, -5.92], [-1.252, -10.898, -5.908], [-3.765, -10.897, -5.91], [-5.028, -8.722, -5.908], [-2.512, -8.722, -5.905], [-2.517, -4.358, -5.912], [-1.256, -6.543, -5.909], [-3.772, -6.532, -5.912], [-5.039, -4.359, -5.916], [-1.258, -2.191, -4.374], [-3.776, -2.186, -4.375], [-2.521, -4.362, -4.367], [-3.77, -10.904, -4.367], [-5.033, -8.722, -4.369], [-1.254, -10.902, -4.366], [-2.52, -8.721, -4.363], [-3.779, -6.54, -4.369], [-1.258, -6.542, -4.366], [-5.04, -4.357, -4.374], [-5.036, -1.459, -3.859], [-2.514, -1.461, -3.858], [-5.03, -10.176, -3.854], [-1.256, -7.998, -3.852], [-2.513, -10.176, -3.854], [-3.778, -7.991, -3.855], [-5.036, -5.81, -3.86], [-2.518, -5.819, -3.853], [-3.782, -3.637, -3.855], [-1.26, -3.641, -3.853], [-5.036, -1.454, -2.313], [-2.518, -1.454, -2.313], [-5.036, -10.175, -2.313], [-1.259, -7.995, -2.313], [-2.518, -10.175, -2.313], [-3.777, -7.995, -2.313], [-5.036, -5.814, -2.313], [-2.518, -5.814, -2.313], [-3.777, -3.634, -2.313], [-1.259, -3.634, -2.313], [-3.777, -0.727, -1.799], [-1.259, -0.727, -1.799], [-3.777, -9.448, -1.799], [-5.036, -7.268, -1.799], [-1.259, -9.448, -1.799], [-2.518, -7.268, -1.799], [-3.777, -5.088, -1.799], [-1.259, -5.088, -1.799], [-2.518, -2.907, -1.799], [-5.036, -2.907, -1.799], [-3.777, -0.727, -0.257], [-1.259, -0.727, -0.257], [-3.777, -9.448, -0.257], [-5.036, -7.268, -0.257], [-1.259, -9.448, -0.257], [-2.518, -7.268, -0.257], [-3.777, -5.088, -0.257], [-1.259, -5.088, -0.257], [-2.518, -2.907, -0.257], [-5.036, -2.907, -0.257], [-3.777, -10.902, 0.257], [-1.259, -10.902, 0.257], [-2.518, -8.722, 0.257], [-3.777, -6.541, 0.257], [-5.036, -8.722, 0.257], [-1.259, -6.541, 0.257], [-2.518, -4.361, 0.257], [-5.036, -4.361, 0.257], [-1.259, -2.18, 0.257], [-3.777, -2.18, 0.257], [-3.777, -10.902, 1.799], [-1.259, -10.902, 1.799], [-2.518, -8.722, 1.799], [-3.777, -6.541, 1.799], [-5.036, -8.722, 1.799], [-1.259, -6.541, 1.799], [-2.518, -4.361, 1.799], [-5.036, -4.361, 1.799], [-1.259, -2.18, 1.799], [-3.777, -2.18, 1.799], [-2.518, -10.175, 2.313], [-5.036, -10.175, 2.313], [-1.259, -7.995, 2.313], [-2.518, -5.814, 2.313], [-3.777, -7.995, 2.313], [-5.036, -5.814, 2.313], [-1.259, -3.634, 2.313], [-3.777, -3.634, 2.313], [-5.036, -1.454, 2.313], [-2.518, -1.454, 2.313], [-2.519, -10.176, 3.854], [-5.036, -10.174, 3.854], [-1.26, -7.999, 3.852], [-2.515, -5.817, 3.851], [-3.773, -7.997, 3.856], [-5.034, -5.812, 3.851], [-1.259, -3.635, 3.856], [-3.775, -3.633, 3.855], [-5.034, -1.451, 3.85], [-2.513, -1.45, 3.855], [-1.26, -9.449, 4.368], [-1.259, -5.091, 4.366], [-2.517, -2.904, 4.37], [-1.255, -0.727, 4.372], [-3.776, -9.448, 4.367], [-5.035, -2.904, 4.364], [-3.772, -5.091, 4.363], [-2.515, -7.268, 4.369], [-3.774, -0.727, 4.365], [-5.036, -7.268, 4.359], [-1.262, -0.724, 5.912], [-1.253, -5.088, 5.908], [-2.519, -2.899, 5.908], [-1.262, -9.449, 5.908], [-5.032, -2.909, 5.903], [-3.778, -5.084, 5.906], [-3.776, -9.442, 5.905], [-3.774, -0.727, 5.903], [-5.034, -7.272, 5.902], [-2.52, -7.267, 5.907], [-5.038, -8.725, 6.411], [-3.778, -2.178, 6.423], [-2.514, -4.356, 6.414], [-2.52, 0.009, 6.421], [-1.258, -10.902, 6.417], [-1.253, -2.18, 6.416], [-3.779, -6.542, 6.421], [-2.516, -8.719, 6.419], [-1.257, -6.545, 6.423], [-5.034, -4.36, 6.424], [-2.514, -4.348, 7.963], [-3.777, -2.184, 7.967], [-5.035, -8.73, 7.957], [-2.51, 0.005, 7.964], [-0.006, -0.002, 7.962], [-1.26, -2.174, 7.961], [-2.517, -8.713, 7.965], [-3.774, -6.541, 7.971], [-1.26, -6.54, 7.973], [-5.037, -4.364, 7.969], [-2.52, -5.802, 8.464], [-2.52, -1.449, 8.465], [-2.513, -10.163, 8.465], [-5.04, -10.182, 8.464], [-1.253, -3.626, 8.475], [-3.785, -3.634, 8.479], [-5.035, -1.456, 8.468], [-5.033, -5.817, 8.472], [-3.782, -7.999, 8.476], [-1.248, -7.999, 8.48], [-2.514, -5.8, 10.015], [-2.519, -1.452, 10.017], [-5.045, -10.177, 10.02], [-2.517, -10.171, 10.028], [-1.259, -3.629, 10.039], [-3.787, -3.624, 10.048], [-3.777, -7.987, 10.046], [-5.031, -5.806, 10.061], [-5.041, -1.457, 10.056], [-1.248, -8.002, 10.061], [-1.26, -5.077, 10.501], [-1.267, -0.721, 10.488], [-2.521, -2.903, 10.498], [-3.783, -9.449, 10.508], [-3.775, -0.73, 10.502], [-2.504, -7.258, 10.512], [-3.765, -5.072, 10.514], [-5.031, -7.261, 10.532], [-1.261, -9.46, 10.547], [-5.048, -2.904, 10.55], [-2.424, -6.939, 12.394], [-3.871, -9.719, 12.4], [-2.458, -2.934, 12.425], [-1.256, -5.057, 12.498], [-1.37, -0.776, 12.467], [-3.708, -0.834, 12.484], [-4.899, -7.133, 12.523], [-3.689, -5.011, 12.515], [-1.274, -9.624, 12.588], [-5.094, -2.858, 12.623], [-3.046, -8.346, 13.924], [-5.653, -8.27, 14.238], [-5.023, -4.47, 14.263], [-5.031, -0.905, 14.227], [-3.42, -2.5, 14.567], [-4.547, -10.298, 14.663], [-3.988, -6.374, 14.896], [-1.426, -6.288, 15.154], [-1.957, -9.966, 15.361], [-0.993, -2.713, 15.29], [-2.595, -4.437, 15.586], [-2.848, -8.014, 16.236], [-2.081, -0.865, 15.991], [-4.753, -4.497, 16.454], [-5.278, -8.206, 16.388], [-4.434, -0.905, 16.397], [-3.045, -6.044, 17.281], [-3.724, -9.892, 17.211], [-2.832, -2.695, 17.133], [-5.572, -6.28, 17.495], [-6.083, -9.944, 17.6], [-5.167, -2.647, 17.6], [-1.48, -4.362, 18.336], [-1.921, -7.976, 18.392], [-1.221, -0.795, 18.298], [-4.005, -4.361, 18.867], [-4.423, -7.984, 18.737], [-3.715, -0.802, 18.813], [-3.023, -6.284, 19.632], [-3.597, -9.956, 19.54], [-2.602, -2.633, 19.502], [-5.651, -6.165, 19.815], [-6.267, -9.891, 19.883], [-5.338, -2.561, 19.879], [-2.224, -4.491, 20.752], [-2.808, -8.24, 20.787], [-1.895, -0.884, 20.788], [-4.937, -4.419, 21.08], [-5.393, -8.104, 20.961], [-4.571, -0.826, 21.101], [-4.011, -6.362, 21.83], [-4.442, -10.002, 21.843], [-3.479, -2.684, 21.783], [-1.494, -6.417, 22.152], [-1.938, -10.053, 22.382], [-0.985, -2.644, 22.344], [-2.296, -4.398, 23.036], [-2.933, -8.135, 23.088], [-2.15, -0.808, 23.124], [-4.623, -4.39, 23.354], [-5.305, -8.227, 23.301], [-4.41, -0.974, 23.39], [-3.006, -6.186, 24.146], [-3.642, -9.767, 24.465], [-2.768, -2.612, 24.374], [-5.589, -6.211, 24.323], [-6.017, -9.936, 24.658], [-5.018, -2.721, 24.912]]}, "structure_relaxed_in_r2scan": {"lattice_angstrom": [[-5.035, 0.0, 0.0], [-1.259, -10.902, 0.0], [-0.519, -2.437, 37.757]], "species": ["Ni", "Ni", "Ni", "Ni", "Ni", "Ni", "Ni", "Ni", "Ni", "Si", "Ni", "Si", "Ni", "Si", "Si", "Si", "C", "C", "C", "C", "C", "C", "C", "C", "C", "C", "C", "C", "C", "C", "C", "C", "C", "C", "C", "C", "C", "C", "C", "C", "C", "C", "C", "C", "C", "C", "C", "C", "C", "C", "C", "C", "C", "C", "C", "C", "C", "C", "C", "C", "C", "C", "C", "C", "C", "C", "C", "C", "C", "C", "C", "C", "C", "C", "C", "C", "C", "C", "C", "C", "C", "C", "C", "C", "C", "C", "C", "C", "C", "C", "C", "C", "C", "C", "C", "C", "C", "C", "C", "C", "C", "C", "C", "C", "C", "C", "C", "C", "C", "C", "C", "C", "C", "C", "C", "C", "C", "C", "C", "C", "C", "C", "C", "C", "C", "C", "C", "C", "C", "C", "C", "C", "C", "C", "C", "C", "C", "C", "C", "C", "C", "C", "C", "C", "C", "C", "C", "C", "C", "C", "C", "C", "C", "C", "C", "C", "C", "C", "C", "C", "C", "C", "C", "C", "C", "C", "C", "C", "C", "C", "C", "C", "C", "C", "C", "C", "C", "C", "C", "C", "C", "C", "C", "C", "C", "C", "C", "C", "C", "C", "C", "C", "C", "C", "C", "C", "C", "C", "C", "C", "C", "C", "C", "C", "C", "C", "C", "C", "C", "C", "C", "C", "C", "C", "C", "C", "Si", "Si", "Si", "Ni", "Ni", "Ni", "Ni", "Ni", "Ni", "Ni", "Ni", "Si", "Si", "Si", "Ni", "Ni", "Ni", "Ni", "Ni", "Ni", "Si", "Si", "Si", "Ni", "Ni", "Ni", "Ni", "Ni", "Ni", "Si", "Si", "Si", "Ni", "Ni", "Ni", "Ni", "Ni", "Ni", "Si", "Si", "Si", "Ni", "Ni", "Ni", "Ni", "Ni", "Ni", "Si", "Si", "Si", "Ni", "Ni", "Ni", "Ni", "Ni", "Ni", "Si", "Si", "Si", "Ni", "Ni", "Ni", "Ni", "Ni", "Ni", "Si", "Si", "Si"], "cartesian_positions_angstrom": [[-1.864, -9.305, -12.618], [-0.91, -1.992, -12.562], [-1.394, -5.557, -12.504], [-3.969, -5.204, -12.194], [-3.416, -2.296, -12.033], [-4.362, -9.19, -11.999], [-1.173, -7.956, -10.619], [-1.24, -3.628, -10.607], [-2.598, -10.188, -10.512], [-3.797, -3.699, -10.379], [-4.984, -1.387, -10.469], [-3.507, -7.891, -10.397], [-2.535, -5.806, -10.438], [-2.247, -1.388, -10.367], [-5.323, -10.195, -10.31], [-5.251, -5.842, -10.371], [-1.258, -3.629, -8.496], [-1.247, -7.988, -8.49], [-3.774, -3.632, -8.466], [-2.526, -10.174, -8.472], [-2.509, -1.448, -8.461], [-5.027, -1.441, -8.464], [-3.763, -7.989, -8.478], [-5.042, -10.159, -8.445], [-2.519, -5.814, -8.456], [-5.042, -5.807, -8.458], [-5.036, -2.902, -8.008], [-2.509, -2.905, -7.992], [-3.775, -9.441, -7.993], [-1.269, -9.438, -7.984], [-3.775, -5.09, -7.981], [-2.508, -7.269, -7.985], [-3.772, -0.718, -7.981], [-1.255, -0.721, -7.971], [-5.027, -7.268, -8.003], [-1.262, -5.076, -7.986], [-5.038, -2.901, -6.429], [-3.774, -5.086, -6.42], [-2.513, -2.91, -6.424], [-3.774, -9.446, -6.422], [-3.776, -0.727, -6.417], [-1.264, -9.443, -6.416], [-1.256, -0.721, -6.415], [-2.51, -7.268, -6.418], [-5.036, -7.268, -6.431], [-1.257, -5.079, -6.421], [-1.259, -2.179, -5.916], [-3.776, -2.182, -5.917], [-1.258, -10.9, -5.906], [-3.776, -10.9, -5.912], [-5.036, -8.719, -5.918], [-2.518, -8.721, -5.911], [-2.514, -4.359, -5.91], [-1.253, -6.537, -5.916], [-3.775, -6.541, -5.92], [-5.033, -4.354, -5.916], [-1.259, -2.178, -4.372], [-3.772, -2.179, -4.371], [-2.516, -4.354, -4.366], [-3.777, -10.899, -4.371], [-5.035, -8.718, -4.372], [-1.256, -10.902, -4.365], [-2.516, -8.719, -4.37], [-3.774, -6.544, -4.373], [-1.258, -6.539, -4.374], [-5.033, -4.36, -4.368], [-5.034, -1.456, -3.857], [-2.515, -1.451, -3.858], [-5.036, -10.172, -3.856], [-1.258, -7.991, -3.855], [-2.515, -10.174, -3.857], [-3.776, -7.995, -3.858], [-5.033, -5.817, -3.859], [-2.517, -5.812, -3.855], [-3.777, -3.63, -3.854], [-1.255, -3.629, -3.857], [-5.036, -1.454, -2.313], [-2.518, -1.454, -2.313], [-5.036, -10.175, -2.313], [-1.259, -7.995, -2.313], [-2.518, -10.175, -2.313], [-3.777, -7.995, -2.313], [-5.036, -5.814, -2.313], [-2.518, -5.814, -2.313], [-3.777, -3.634, -2.313], [-1.259, -3.634, -2.313], [-3.777, -0.727, -1.799], [-1.259, -0.727, -1.799], [-3.777, -9.448, -1.799], [-5.036, -7.268, -1.799], [-1.259, -9.448, -1.799], [-2.518, -7.268, -1.799], [-3.777, -5.088, -1.799], [-1.259, -5.088, -1.799], [-2.518, -2.907, -1.799], [-5.036, -2.907, -1.799], [-3.777, -0.727, -0.257], [-1.259, -0.727, -0.257], [-3.777, -9.448, -0.257], [-5.036, -7.268, -0.257], [-1.259, -9.448, -0.257], [-2.518, -7.268, -0.257], [-3.777, -5.088, -0.257], [-1.259, -5.088, -0.257], [-2.518, -2.907, -0.257], [-5.036, -2.907, -0.257], [-3.777, -10.902, 0.257], [-1.259, -10.902, 0.257], [-2.518, -8.722, 0.257], [-3.777, -6.541, 0.257], [-5.036, -8.722, 0.257], [-1.259, -6.541, 0.257], [-2.518, -4.361, 0.257], [-5.036, -4.361, 0.257], [-1.259, -2.18, 0.257], [-3.777, -2.18, 0.257], [-3.777, -10.902, 1.799], [-1.259, -10.902, 1.799], [-2.518, -8.722, 1.799], [-3.777, -6.541, 1.799], [-5.036, -8.722, 1.799], [-1.259, -6.541, 1.799], [-2.518, -4.361, 1.799], [-5.036, -4.361, 1.799], [-1.259, -2.18, 1.799], [-3.777, -2.18, 1.799], [-2.518, -10.175, 2.313], [-5.036, -10.175, 2.313], [-1.259, -7.995, 2.313], [-2.518, -5.814, 2.313], [-3.777, -7.995, 2.313], [-5.036, -5.814, 2.313], [-1.259, -3.634, 2.313], [-3.777, -3.634, 2.313], [-5.036, -1.454, 2.313], [-2.518, -1.454, 2.313], [-2.519, -10.178, 3.858], [-5.038, -10.173, 3.856], [-1.258, -7.997, 3.857], [-2.519, -5.816, 3.855], [-3.78, -7.996, 3.858], [-5.038, -5.814, 3.856], [-1.261, -3.635, 3.854], [-3.779, -3.631, 3.852], [-5.036, -1.455, 3.854], [-2.522, -1.454, 3.855], [-1.263, -9.448, 4.377], [-1.261, -5.089, 4.365], [-2.522, -2.907, 4.367], [-1.262, -0.731, 4.366], [-3.778, -9.449, 4.375], [-5.038, -2.909, 4.367], [-3.78, -5.086, 4.364], [-2.518, -7.27, 4.369], [-3.78, -0.726, 4.369], [-5.039, -7.266, 4.37], [-1.264, -0.728, 5.907], [-1.264, -5.088, 5.905], [-2.522, -2.909, 5.908], [-1.263, -9.441, 5.92], [-5.041, -2.907, 5.904], [-3.782, -5.085, 5.908], [-3.782, -9.444, 5.917], [-3.782, -0.728, 5.91], [-5.041, -7.268, 5.912], [-2.518, -7.268, 5.909], [-5.04, -8.718, 6.426], [-3.784, -2.185, 6.42], [-2.522, -4.36, 6.42], [-2.523, 0.002, 6.423], [-1.267, -10.899, 6.421], [-1.264, -2.183, 6.416], [-3.778, -6.541, 6.422], [-2.523, -8.717, 6.432], [-1.265, -6.541, 6.429], [-5.043, -4.36, 6.411], [-2.526, -4.362, 7.97], [-3.789, -2.18, 7.967], [-5.04, -8.722, 7.975], [-2.524, -0.002, 7.968], [-0.008, 0.0, 7.971], [-1.264, -2.184, 7.961], [-2.52, -8.724, 7.986], [-3.779, -6.54, 7.972], [-1.263, -6.544, 7.982], [-5.044, -4.362, 7.959], [-2.523, -5.815, 8.474], [-2.524, -1.46, 8.459], [-2.525, -10.18, 8.482], [-5.045, -10.18, 8.474], [-1.262, -3.634, 8.473], [-3.793, -3.632, 8.478], [-5.048, -1.455, 8.477], [-5.038, -5.814, 8.471], [-3.783, -7.989, 8.483], [-1.258, -8.0, 8.495], [-2.518, -5.814, 10.025], [-2.528, -1.465, 10.008], [-5.048, -10.178, 10.032], [-2.522, -10.176, 10.057], [-1.263, -3.635, 10.047], [-3.793, -3.637, 10.055], [-3.781, -7.992, 10.05], [-5.039, -5.809, 10.048], [-5.046, -1.454, 10.07], [-1.253, -8.002, 10.078], [-1.265, -5.084, 10.501], [-1.282, -0.732, 10.5], [-2.53, -2.912, 10.499], [-3.789, -9.447, 10.515], [-3.777, -0.73, 10.508], [-2.51, -7.269, 10.51], [-3.775, -5.087, 10.52], [-5.032, -7.262, 10.538], [-1.264, -9.46, 10.553], [-5.052, -2.907, 10.556], [-2.39, -6.976, 12.386], [-3.884, -9.691, 12.393], [-2.443, -2.946, 12.41], [-1.256, -5.064, 12.493], [-1.417, -0.786, 12.487], [-3.704, -0.835, 12.463], [-4.889, -7.112, 12.54], [-3.677, -5.026, 12.521], [-1.289, -9.641, 12.623], [-5.08, -2.844, 12.633], [-3.032, -8.356, 13.937], [-5.637, -8.264, 14.236], [-5.029, -4.449, 14.254], [-5.034, -0.881, 14.218], [-3.4, -2.498, 14.565], [-4.539, -10.297, 14.64], [-3.954, -6.342, 14.896], [-1.372, -6.258, 15.177], [-1.942, -9.939, 15.429], [-0.95, -2.689, 15.365], [-2.537, -4.414, 15.611], [-2.916, -8.002, 16.237], [-2.095, -0.85, 15.96], [-4.676, -4.466, 16.453], [-5.303, -8.199, 16.392], [-4.41, -0.888, 16.4], [-2.974, -6.026, 17.28], [-3.748, -9.896, 17.211], [-2.814, -2.678, 17.143], [-5.493, -6.265, 17.495], [-6.051, -9.953, 17.639], [-5.076, -2.643, 17.643], [-1.438, -4.346, 18.288], [-1.909, -7.985, 18.369], [-1.246, -0.83, 18.235], [-3.972, -4.385, 18.908], [-4.408, -7.968, 18.751], [-3.741, -0.825, 18.87], [-2.961, -6.302, 19.643], [-3.616, -9.965, 19.511], [-2.571, -2.639, 19.472], [-5.615, -6.15, 19.808], [-6.348, -9.947, 19.901], [-5.341, -2.586, 19.901], [-2.172, -4.473, 20.727], [-2.876, -8.262, 20.793], [-1.879, -0.879, 20.766], [-4.919, -4.417, 21.12], [-5.466, -8.125, 20.926], [-4.628, -0.841, 21.149], [-4.037, -6.374, 21.836], [-4.464, -10.02, 21.791], [-3.424, -2.658, 21.752], [-1.531, -6.454, 22.122], [-1.942, -10.025, 22.419], [-0.904, -2.618, 22.414], [-2.24, -4.386, 22.991], [-2.998, -8.119, 23.098], [-2.129, -0.809, 23.084], [-4.513, -4.356, 23.365], [-5.332, -8.258, 23.276], [-4.347, -0.923, 23.406], [-2.947, -6.155, 24.15], [-3.668, -9.802, 24.433], [-2.747, -2.607, 24.363], [-5.541, -6.207, 24.232], [-6.022, -9.934, 24.695], [-4.976, -2.713, 24.906]]}}, {"contact_face": "(100)", "contact_strains_percent": [2.1, -6.6], "area_angstrom2": 49.4, "formula": "C162Ni42Si24", "electron_barrier_eV": 4.23, "hole_barrier_eV": 1.07, "interface_energy_J_per_m2": 3.27, "k_mesh": [4, 4, 1], "largest_force_eV_per_angstrom": 0.224, "relaxation_settled": true, "thickest_mixed_layer_angstrom": 0.0, "contact_atoms": 66, "contact_atoms_over_3.6_angstrom_from_the_semiconductors": 44, "structure_from_the_learned_potential": {"lattice_angstrom": [[7.553, 0.0, 0.0], [-3.777, 6.541, 0.0], [-3.151, 1.349, 33.485]], "species": ["Ni", "Ni", "Si", "Si", "Si", "Si", "Ni", "Ni", "Ni", "Ni", "Ni", "Ni", "Ni", "Ni", "Si", "Si", "Si", "Si", "Ni", "C", "C", "C", "C", "C", "C", "C", "C", "C", "C", "C", "C", "C", "C", "C", "C", "C", "C", "C", "C", "C", "C", "C", "C", "C", "C", "C", "C", "C", "C", "C", "C", "C", "C", "C", "C", "C", "C", "C", "C", "C", "C", "C", "C", "C", "C", "C", "C", "C", "C", "C", "C", "C", "C", "C", "C", "C", "C", "C", "C", "C", "C", "C", "C", "C", "C", "C", "C", "C", "C", "C", "C", "C", "C", "C", "C", "C", "C", "C", "C", "C", "C", "C", "C", "C", "C", "C", "C", "C", "C", "C", "C", "C", "C", "C", "C", "C", "C", "C", "C", "C", "C", "C", "C", "C", "C", "C", "C", "C", "C", "C", "C", "C", "C", "C", "C", "C", "C", "C", "C", "C", "C", "C", "C", "C", "C", "C", "C", "C", "C", "C", "C", "C", "C", "C", "C", "C", "C", "C", "C", "C", "C", "C", "C", "C", "C", "C", "C", "C", "C", "C", "C", "C", "C", "C", "C", "C", "C", "C", "C", "C", "C", "Ni", "Si", "Si", "Si", "Si", "Ni", "Ni", "Ni", "Ni", "Ni", "Ni", "Ni", "Ni", "Si", "Si", "Si", "Si", "Ni", "Ni", "Ni", "Ni", "Ni", "Ni", "Ni", "Ni", "Si", "Si", "Si", "Si", "Ni", "Ni", "Ni", "Ni", "Ni", "Ni", "Ni", "Ni", "Si", "Si", "Si", "Si", "Ni", "Ni", "Ni", "Ni", "Ni", "Ni"], "cartesian_positions_angstrom": [[1.863, 0.475, -13.377], [5.682, 0.475, -13.363], [5.643, 2.631, -12.961], [1.901, 2.627, -12.945], [-0.005, 5.899, -12.94], [3.774, 5.964, -12.706], [-0.005, 3.768, -12.628], [3.772, 3.74, -12.527], [-0.01, 1.539, -11.734], [3.769, 1.215, -11.725], [-1.861, 5.225, -11.549], [1.853, 5.221, -11.548], [5.281, 2.911, -10.617], [2.272, 2.914, -10.612], [5.794, 0.68, -10.412], [1.749, 0.682, -10.413], [3.778, 4.64, -10.371], [0.002, 3.48, -10.329], [-0.001, 5.831, -9.968], [5.056, 2.906, -8.537], [2.499, 2.91, -8.535], [6.27, 0.714, -8.524], [1.278, 0.706, -8.518], [3.773, 5.072, -8.501], [0.003, 2.942, -8.481], [-1.213, 5.106, -8.394], [1.217, 5.107, -8.393], [3.773, 0.693, -8.39], [-0.001, 1.454, -8.08], [-2.506, 5.804, -8.017], [2.505, 5.814, -8.02], [3.779, 3.613, -8.022], [5.032, 1.452, -8.009], [2.515, 1.454, -8.01], [-1.253, 3.64, -7.988], [1.257, 3.642, -7.982], [0.001, 5.82, -7.871], [0.002, 1.46, -6.466], [3.781, 3.63, -6.442], [-2.518, 5.814, -6.428], [5.041, 1.458, -6.425], [2.516, 5.817, -6.432], [1.263, 3.631, -6.413], [-1.256, 3.642, -6.419], [2.519, 1.454, -6.425], [0.007, 5.816, -6.34], [7.553, 0.01, -5.939], [1.259, 2.174, -5.919], [6.301, 2.185, -5.93], [5.038, 4.36, -5.918], [3.779, 2.182, -5.923], [2.521, 4.362, -5.928], [1.269, 6.551, -5.887], [2.514, 0.002, -5.897], [0.006, 4.354, -5.885], [0.005, -0.004, -4.381], [1.264, 2.176, -4.365], [-2.514, 4.361, -4.37], [-1.251, 2.176, -4.377], [2.523, 4.363, -4.381], [3.778, 2.181, -4.375], [2.514, 0.007, -4.362], [5.049, 0.003, -4.351], [0.003, 4.355, -4.353], [5.04, 2.903, -3.861], [3.779, 5.084, -3.858], [6.307, 0.726, -3.854], [0.004, 2.902, -3.854], [-1.256, 5.092, -3.851], [1.257, 0.724, -3.853], [2.523, 2.912, -3.859], [1.266, 5.085, -3.851], [3.781, 0.728, -3.854], [5.036, 2.907, -2.313], [3.777, 5.088, -2.313], [6.294, 0.727, -2.313], [0.0, 2.907, -2.313], [-1.259, 5.088, -2.313], [1.259, 0.727, -2.313], [2.518, 2.907, -2.313], [1.259, 5.088, -2.313], [3.777, 0.727, -2.313], [-1.259, 3.634, -1.799], [-2.518, 5.814, -1.799], [0.0, 1.454, -1.799], [1.259, 3.634, -1.799], [0.0, 5.814, -1.799], [2.518, 1.454, -1.799], [3.777, 3.634, -1.799], [2.518, 5.814, -1.799], [5.036, 1.454, -1.799], [-1.259, 3.634, -0.257], [-2.518, 5.814, -0.257], [0.0, 1.454, -0.257], [1.259, 3.634, -0.257], [0.0, 5.814, -0.257], [2.518, 1.454, -0.257], [3.777, 3.634, -0.257], [2.518, 5.814, -0.257], [5.036, 1.454, -0.257], [0.0, 4.361, 0.257], [-1.259, 6.541, 0.257], [1.259, 2.18, 0.257], [2.518, 4.361, 0.257], [1.259, 6.541, 0.257], [3.777, 2.18, 0.257], [5.036, 4.361, 0.257], [0.0, 0.0, 0.257], [-1.259, 2.18, 0.257], [0.0, 4.361, 1.799], [-1.259, 6.541, 1.799], [1.259, 2.18, 1.799], [2.518, 4.361, 1.799], [1.259, 6.541, 1.799], [3.777, 2.18, 1.799], [5.036, 4.361, 1.799], [0.0, 0.0, 1.799], [-1.259, 2.18, 1.799], [1.259, 5.088, 2.313], [3.777, 0.727, 2.313], [2.518, 2.907, 2.313], [3.777, 5.088, 2.313], [6.294, 0.727, 2.313], [5.036, 2.907, 2.313], [-1.259, 5.088, 2.313], [1.259, 0.727, 2.313], [0.0, 2.907, 2.313], [1.255, 5.087, 3.86], [3.767, 0.72, 3.852], [2.515, 2.906, 3.86], [3.779, 5.084, 3.859], [6.292, 0.723, 3.852], [5.031, 2.905, 3.851], [-1.262, 5.091, 3.853], [1.262, 0.723, 3.852], [-0.001, 2.901, 3.851], [-1.261, 3.638, 4.352], [5.024, 1.446, 4.354], [0.006, 1.444, 4.36], [1.257, 3.631, 4.368], [2.519, 5.812, 4.368], [-2.517, 5.816, 4.372], [3.774, 3.631, 4.372], [-0.006, 5.814, 4.376], [2.515, 1.451, 4.373], [-1.262, 3.641, 5.883], [5.022, 1.445, 5.891], [0.002, 1.446, 5.897], [1.261, 3.632, 5.915], [2.515, 5.813, 5.915], [3.77, 3.631, 5.92], [-2.514, 5.812, 5.922], [-0.008, 5.811, 5.928], [2.513, 1.451, 5.93], [-1.265, 2.178, 6.335], [0.001, 4.353, 6.412], [5.031, 4.357, 6.412], [-3.775, 6.533, 6.417], [5.031, -0.006, 6.419], [1.254, 2.18, 6.426], [3.773, 2.178, 6.427], [2.515, 4.368, 6.438], [2.514, 0.0, 6.453], [6.29, 2.168, 7.867], [-0.006, 4.35, 7.979], [5.03, 4.35, 7.979], [5.032, 0.0, 8.004], [-0.001, 0.001, 8.004], [2.513, 4.37, 8.017], [1.239, 2.184, 8.011], [3.785, 2.181, 8.013], [2.513, -0.009, 8.066], [-0.05, 2.886, 8.39], [5.076, 2.885, 8.389], [6.291, 0.754, 8.396], [-1.264, 5.045, 8.468], [2.512, 2.914, 8.502], [3.79, 0.738, 8.514], [1.238, 0.743, 8.514], [1.239, 5.083, 8.528], [3.787, 5.083, 8.529], [-1.259, 2.173, 9.97], [-1.255, 4.517, 10.317], [2.519, 3.349, 10.372], [4.272, 0.767, 10.406], [0.758, 0.767, 10.404], [1.006, 5.078, 10.615], [4.029, 5.078, 10.617], [0.595, 2.764, 11.548], [4.432, 2.761, 11.55], [6.292, 0.238, 11.721], [-1.267, 6.451, 11.729], [2.513, 4.249, 12.527], [-1.267, 4.219, 12.619], [2.512, 2.026, 12.708], [6.29, 2.088, 12.945], [0.641, 5.359, 12.952], [4.385, 5.362, 12.949], [0.645, 0.973, 13.378], [4.379, 0.971, 13.366], [4.384, 3.32, 14.089], [0.635, 3.32, 14.084], [-1.269, 6.064, 14.314], [2.518, 6.076, 14.301], [6.288, 1.834, 15.208], [2.51, 1.852, 15.05], [-1.268, 4.024, 15.287], [2.512, 4.033, 15.327], [0.643, 0.748, 15.668], [4.379, 0.747, 15.647], [4.404, 5.117, 15.87], [0.618, 5.119, 15.839], [4.377, 2.8, 16.624], [0.641, 2.822, 16.616], [2.528, -0.003, 16.859], [6.268, -0.025, 16.868], [-1.27, 4.221, 17.604], [2.515, 4.218, 17.64], [6.265, 2.049, 17.817], [2.53, 2.05, 17.841], [4.402, 5.314, 18.187], [0.621, 5.306, 18.149], [0.621, 0.964, 18.282], [4.398, 0.946, 18.438], [4.404, 3.277, 19.165], [0.613, 3.267, 19.181], [-1.252, 6.016, 19.392], [2.495, 6.02, 19.396]]}, "structure_relaxed_in_r2scan": {"lattice_angstrom": [[7.553, 0.0, 0.0], [-3.777, 6.541, 0.0], [-3.142, 1.452, 33.466]], "species": ["Ni", "Ni", "Si", "Si", "Si", "Si", "Ni", "Ni", "Ni", "Ni", "Ni", "Ni", "Ni", "Ni", "Si", "Si", "Si", "Si", "Ni", "C", "C", "C", "C", "C", "C", "C", "C", "C", "C", "C", "C", "C", "C", "C", "C", "C", "C", "C", "C", "C", "C", "C", "C", "C", "C", "C", "C", "C", "C", "C", "C", "C", "C", "C", "C", "C", "C", "C", "C", "C", "C", "C", "C", "C", "C", "C", "C", "C", "C", "C", "C", "C", "C", "C", "C", "C", "C", "C", "C", "C", "C", "C", "C", "C", "C", "C", "C", "C", "C", "C", "C", "C", "C", "C", "C", "C", "C", "C", "C", "C", "C", "C", "C", "C", "C", "C", "C", "C", "C", "C", "C", "C", "C", "C", "C", "C", "C", "C", "C", "C", "C", "C", "C", "C", "C", "C", "C", "C", "C", "C", "C", "C", "C", "C", "C", "C", "C", "C", "C", "C", "C", "C", "C", "C", "C", "C", "C", "C", "C", "C", "C", "C", "C", "C", "C", "C", "C", "C", "C", "C", "C", "C", "C", "C", "C", "C", "C", "C", "C", "C", "C", "C", "C", "C", "C", "C", "C", "C", "C", "C", "C", "Ni", "Si", "Si", "Si", "Si", "Ni", "Ni", "Ni", "Ni", "Ni", "Ni", "Ni", "Ni", "Si", "Si", "Si", "Si", "Ni", "Ni", "Ni", "Ni", "Ni", "Ni", "Ni", "Ni", "Si", "Si", "Si", "Si", "Ni", "Ni", "Ni", "Ni", "Ni", "Ni", "Ni", "Ni", "Si", "Si", "Si", "Si", "Ni", "Ni", "Ni", "Ni", "Ni", "Ni"], "cartesian_positions_angstrom": [[1.865, 0.432, -13.308], [5.696, 0.436, -13.269], [5.645, 2.594, -12.917], [1.905, 2.588, -12.905], [-0.002, 5.882, -12.852], [3.788, 5.939, -12.596], [-0.002, 3.756, -12.606], [3.775, 3.739, -12.552], [-0.004, 1.514, -11.745], [3.765, 1.21, -11.705], [-1.841, 5.157, -11.494], [1.848, 5.16, -11.497], [5.283, 2.877, -10.627], [2.273, 2.879, -10.622], [5.82, 0.653, -10.417], [1.718, 0.652, -10.421], [3.777, 4.582, -10.33], [0.0, 3.437, -10.335], [0.003, 5.852, -9.974], [5.05, 2.905, -8.518], [2.504, 2.908, -8.518], [6.277, 0.707, -8.514], [1.271, 0.709, -8.515], [3.774, 5.07, -8.478], [-0.003, 2.942, -8.485], [-1.225, 5.112, -8.388], [1.221, 5.11, -8.39], [3.772, 0.694, -8.388], [-0.004, 1.455, -8.06], [-2.514, 5.812, -8.011], [2.508, 5.811, -8.009], [3.778, 3.614, -7.998], [5.031, 1.45, -8.02], [2.514, 1.453, -8.017], [-1.262, 3.647, -7.993], [1.258, 3.644, -7.996], [-0.002, 5.821, -7.857], [0.003, 1.459, -6.464], [3.778, 3.632, -6.431], [-2.52, 5.816, -6.427], [5.036, 1.454, -6.43], [2.518, 5.815, -6.426], [1.261, 3.637, -6.424], [-1.262, 3.641, -6.42], [2.52, 1.456, -6.426], [0.001, 5.818, -6.339], [7.552, 0.011, -5.934], [1.258, 2.181, -5.927], [6.297, 2.182, -5.935], [5.034, 4.364, -5.917], [3.779, 2.182, -5.922], [2.517, 4.361, -5.922], [1.265, 6.546, -5.893], [2.512, 0.004, -5.898], [0.001, 4.36, -5.893], [0.002, 0.003, -4.376], [1.256, 2.181, -4.371], [-2.519, 4.363, -4.368], [-1.255, 2.179, -4.379], [2.522, 4.36, -4.374], [3.78, 2.183, -4.371], [2.515, 0.005, -4.359], [5.044, 0.002, -4.353], [0.001, 4.357, -4.357], [5.04, 2.908, -3.859], [3.776, 5.09, -3.858], [6.299, 0.73, -3.855], [-0.002, 2.908, -3.854], [-1.26, 5.089, -3.853], [1.259, 0.728, -3.855], [2.52, 2.907, -3.859], [1.264, 5.084, -3.853], [3.779, 0.731, -3.854], [5.036, 2.907, -2.313], [3.777, 5.088, -2.313], [6.294, 0.727, -2.313], [0.0, 2.907, -2.313], [-1.259, 5.088, -2.313], [1.259, 0.727, -2.313], [2.518, 2.907, -2.313], [1.259, 5.088, -2.313], [3.777, 0.727, -2.313], [-1.259, 3.634, -1.799], [-2.518, 5.814, -1.799], [0.0, 1.454, -1.799], [1.259, 3.634, -1.799], [0.0, 5.814, -1.799], [2.518, 1.454, -1.799], [3.777, 3.634, -1.799], [2.518, 5.814, -1.799], [5.036, 1.454, -1.799], [-1.259, 3.634, -0.257], [-2.518, 5.814, -0.257], [0.0, 1.454, -0.257], [1.259, 3.634, -0.257], [0.0, 5.814, -0.257], [2.518, 1.454, -0.257], [3.777, 3.634, -0.257], [2.518, 5.814, -0.257], [5.036, 1.454, -0.257], [0.0, 4.361, 0.257], [-1.259, 6.541, 0.257], [1.259, 2.18, 0.257], [2.518, 4.361, 0.257], [1.259, 6.541, 0.257], [3.777, 2.18, 0.257], [5.036, 4.361, 0.257], [0.0, 0.0, 0.257], [-1.259, 2.18, 0.257], [0.0, 4.361, 1.799], [-1.259, 6.541, 1.799], [1.259, 2.18, 1.799], [2.518, 4.361, 1.799], [1.259, 6.541, 1.799], [3.777, 2.18, 1.799], [5.036, 4.361, 1.799], [0.0, 0.0, 1.799], [-1.259, 2.18, 1.799], [1.259, 5.088, 2.313], [3.777, 0.727, 2.313], [2.518, 2.907, 2.313], [3.777, 5.088, 2.313], [6.294, 0.727, 2.313], [5.036, 2.907, 2.313], [-1.259, 5.088, 2.313], [1.259, 0.727, 2.313], [0.0, 2.907, 2.313], [1.256, 5.087, 3.86], [3.774, 0.724, 3.855], [2.517, 2.905, 3.859], [3.779, 5.088, 3.86], [6.293, 0.724, 3.853], [5.033, 2.906, 3.853], [-1.258, 5.088, 3.855], [1.262, 0.724, 3.855], [0.001, 2.907, 3.853], [-1.26, 3.638, 4.357], [5.028, 1.449, 4.359], [0.005, 1.449, 4.357], [1.259, 3.632, 4.37], [2.517, 5.814, 4.368], [-2.513, 5.816, 4.377], [3.775, 3.633, 4.37], [-0.004, 5.816, 4.378], [2.518, 1.451, 4.379], [-1.258, 3.636, 5.892], [5.03, 1.448, 5.898], [0.006, 1.45, 5.896], [1.263, 3.634, 5.918], [2.519, 5.815, 5.919], [3.774, 3.634, 5.919], [-2.512, 5.814, 5.933], [-0.003, 5.814, 5.935], [2.518, 1.447, 5.936], [-1.26, 2.177, 6.339], [0.004, 4.355, 6.421], [5.033, 4.355, 6.422], [-3.776, 6.539, 6.428], [5.037, -0.002, 6.429], [1.257, 2.182, 6.428], [3.778, 2.18, 6.427], [2.519, 4.368, 6.434], [2.518, -0.001, 6.471], [6.296, 2.174, 7.858], [0.001, 4.35, 7.993], [5.037, 4.35, 7.994], [5.036, 0.0, 8.02], [0.002, -0.0, 8.019], [2.519, 4.38, 8.0], [1.252, 2.181, 8.011], [3.786, 2.182, 8.01], [2.52, -0.002, 8.066], [-0.034, 2.885, 8.39], [5.072, 2.884, 8.393], [6.295, 0.758, 8.39], [-1.257, 5.053, 8.485], [2.518, 2.922, 8.478], [3.792, 0.745, 8.516], [1.245, 0.744, 8.515], [1.245, 5.085, 8.518], [3.792, 5.085, 8.518], [-1.262, 2.144, 9.975], [-1.258, 4.56, 10.334], [2.518, 3.411, 10.331], [4.252, 0.8, 10.418], [0.8, 0.801, 10.422], [1.012, 5.118, 10.626], [4.023, 5.115, 10.622], [0.583, 2.835, 11.496], [4.445, 2.832, 11.499], [6.307, 0.243, 11.707], [-1.255, 6.482, 11.748], [2.519, 4.254, 12.549], [-1.258, 4.238, 12.601], [2.506, 2.056, 12.602], [6.296, 2.113, 12.855], [0.648, 5.398, 12.915], [4.388, 5.405, 12.904], [0.652, 1.02, 13.312], [4.375, 1.014, 13.274], [4.402, 3.379, 14.057], [0.641, 3.384, 14.057], [-1.267, 6.048, 14.32], [2.514, 6.068, 14.298], [6.297, 1.874, 15.094], [2.518, 1.883, 14.942], [-1.255, 4.038, 15.31], [2.52, 4.036, 15.313], [0.647, 0.754, 15.568], [4.391, 0.747, 15.514], [4.408, 5.139, 15.901], [0.632, 5.142, 15.898], [4.379, 2.746, 16.603], [0.66, 2.777, 16.595], [2.548, 0.149, 16.865], [6.267, 0.118, 16.873], [-1.257, 4.298, 17.576], [2.518, 4.295, 17.579], [6.28, 2.141, 17.9], [2.536, 2.148, 17.954], [4.405, 5.398, 18.167], [0.63, 5.401, 18.163], [0.63, 1.022, 18.372], [4.41, 1.014, 18.527], [4.418, 3.387, 19.15], [0.637, 3.366, 19.174], [-1.251, 6.068, 19.412], [2.51, 6.062, 19.411]]}}], "notes_on_the_results": {"notes": ["at hole barriers under 0.59 eV the Fermi level is inside r²SCAN's own valence band, whose holes may hold the barrier up", "the search could add or remove atoms at the chemical potentials given, as if from a reservoir, and the interface energy includes what that gained; had the two crystals been their only source, with pure elements left over, the same cells would give 3.74 J/m², or less if those elements reacted in turn"]}, "run_times": ["structure search with the learned potential PET-MAD, 2 runs (228 to 284 atoms): 1,119 to 2,263 s each on 16 vCPUs (AMD EPYC, Intel Xeon).", "r²SCAN relaxation in our DFT code, 2 runs (228 to 284 atoms): 341 to 1,091 s each on 16 vCPUs (AMD EPYC).", "r²SCAN single point in our DFT code (284 atoms): 3,636 s on 16 vCPUs (AMD EPYC).", "r²SCAN single point in our DFT code (228 atoms): 159 s on 16 vCPUs (AMD EPYC)."]}